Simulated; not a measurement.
{"formula": "Y2CoAu", "space_group": "P4/mmm", "property": "electric field gradients and quadrupole couplings", "method": {"name": "r²SCAN", "program": "dft", "known_error": "These runs use the DFT code's usual PAW data, as the ground state did."}, "notes": ["The gradients are for atoms at rest. Vzz is the tensor's principal value of largest size. A coupling is the size of eQVzz/h, for the isotope's tabulated quadrupole moment Q (Stone, IAEA, INDC(NDS)-0833, 2021).", "Spin–orbit coupling is left out, which can move the gradients at and beside Au. In our tests it moved some heavy elements' by next to nothing, and Bi's in Bi₂Se₃ by over half.", "The gradients are those of the magnetic state, whose order, uneven filling of the orbitals or slight distortion can give a site a gradient or an asymmetry that the structure's symmetry forbids. Where it makes a site's atoms differ, the largest is given. An NQR line leaves out the hyperfine field of that order, which would split it.", "The remaining notes are on the crystal's structure and ground state.", "r²SCAN puts the magnetic metals Cr, Fe and Co too low in energy beside many of their compounds, so one that has been made can seem unstable, most of all where that element is among its competing phases.", "r²SCAN can give a metal moments that are too large, or that the real one lacks, and can choose the wrong order."], "caution": "Some of these results are doubtful; see the notes after them.", "values": {"sites": {"Y": {"Vzz_1e21_V_per_m2": 0.65, "asymmetry": 0.0}, "Co": {"Vzz_1e21_V_per_m2": 1.38, "asymmetry": 0.0, "isotope": "59Co", "quadrupole_coupling_size_MHz": 14.0, "highest_NQR_line_MHz": 3.01}, "Au": {"Vzz_1e21_V_per_m2": -19.3, "asymmetry": 0.0, "Vzz_axis": "along c", "isotope": "197Au", "quadrupole_coupling_size_MHz": 255, "highest_NQR_line_MHz": 128}}}, "structure": {"cell": {"a": 3.474, "c": 7.074}, "sites": [["Y", "2g", 0, 0, 0.2353], ["Co", "1c", 0.5, 0.5, 0], ["Au", "1d", 0.5, 0.5, 0.5]], "relaxed_in": "r²SCAN", "starting_structure": "a calculated one from the Alexandria database"}, "ground_state": {"method": "r²SCAN", "program": "dft", "energy_above_hull_meV_per_atom": 35, "magnetic_order": "antiferromagnetic"}, "notes_on_the_results": {"notes": ["By Löwdin's projections in the DFT code, Au's d orbitals hold 9.60 electrons, and dxy + dx²−y² − (dxz + dyz)/2 − dz² is +0.02, with z along the axis of Vzz. These counts move charge from anions to cations, so they compare only between sites with like neighbours, and to about 0.03 electron. A positive imbalance makes Vzz more positive, but uneven p orbitals, which aren't counted, often outweigh it.", "The gradient at Au is less sure than the known error says. Those of linear gold(I) were 11 to 38% too small, and those of square-planar gold(III) up to 1.9 mm/s off, most of all where the measured one is near zero.", "At Y and Co, a coarser mesh of k-points may change the gradient by up to a quarter, or by 0.04 × 10²¹ V/m² where it is small.", "The remaining notes are on the crystal's structure and ground state.", "Against the structure on which the magnetic orders were first compared, the lowest one's relaxation strains the crystal by up to 1.9%."]}, "run_times": {"this_property": ["r²SCAN single point with electric field gradients (8 atoms, 2,312 k-points, spin-polarised): 77 s on 16 vCPUs (Intel Xeon).", "r²SCAN single point with electric field gradients on a coarser k-mesh as a check (8 atoms, 1,176 k-points, spin-polarised): 2.9 min on 4 vCPUs (Intel Xeon).", "r²SCAN single point (8 atoms, 1,200 k-points, spin-polarised): 29 s on 16 vCPUs (AMD EPYC).", "Together these used 40 vCPU-minutes."]}}